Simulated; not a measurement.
{"material": "amorphous SiO₂/largely crystalline HfO₂ with an oxide layer of 50% Ge and 50% La, at 3.6×10¹⁴ cations/cm²", "family": "thinner and thicker dipole layers between amorphous silica and largely crystalline hafnia", "design": {"dopant": "La", "codopant": "Ge", "share": 50, "cations": 4}, "added_cations_1e14_per_cm2": {"Ge": 1.81, "La": 1.81}, "method": "Learned potentials made this structure. NEP89 quenched the two films, and PET-MAD relaxed them, and then, with every mass set to 25 u, melted the middle of the stack at 5000 K, held it at 3200 K for 4.5 ps, cooled it to 1400 K in 9 ps and then to 100 K, and relaxed it. r²SCAN at 500 eV (PAW, Γ point, dipole correction) then relaxed it for up to 12 steps, towards 0.12 eV/Å. Atoms tagged 0 stayed where the potentials put them, and those tagged 2 moved as one body. The undoped stacks' and crystalline oxides' values were calculated beforehand in the DFT code, with the same PAW files. A threshold shift is the vacuum step of a blank, which is the same stack with a layer of HfO₂, less this stack's. The blank's layer has as many cations as this one. What HSE06 adds to the blank is taken from a blank with eight. No cell was tested for whether bonds still join the silica to the hafnia.", "check_against_measurements": "At this dose the method failed its check. With La, Al and Y, mean shifts from the blank were 0.165 V off, where predicting no shift gives 0.166, though the three came out in the measured order. From the stack with no layer, which wasn't the check's zero, they were 0.05 V off. The measured values were interpolated or scaled from other doses, and the other elements and quantities are unchecked at this one. No measured shift was compared for Ge. Measured with La alone, in other stacks: −55 mV for each 10¹⁴/cm² (Suarez-Segovia et al., IEEE Electron Device Letters), and −0.35 V from a cap of unknown dose (Sato et al., VLSI Symposium 2008).", "limits": "There is no silicon channel, gate metal or fixed charge, and the layer was put at the interface by hand. The potentials have no explicit long-range electrostatics. PET-MAD's energies favour large dipoles more than r²SCAN's do, so it probably exaggerates differences between layers. The slab's free faces can set its gap. The melt's height is fixed by an assumed volume for each oxide, which the added thickness mostly repeats.", "note": "This is one small glass. Its step scatters from glass to glass by 0.6 to 1.2 V, depending on the layer, so only the mean of many is a prediction. A state's shares are as the DFT code divides it among the atoms, and another division would give other shares.", "zero_of_the_shifts": "The blank only adds HfO₂ to HfO₂, which should shift nothing, yet its vacuum step lies 0.21 ± 0.05 V from that of the stack with no layer, for an unknown cause. So the zero of these shifts is unsure by about that much, and those from the blank were mostly more negative than the measured ones.", "threshold_shift_of_all_cells_V": {"mean": -0.225, "standard_error": 0.069, "cells": 127, "mean_from_the_stack_with_no_layer": -0.007}, "r2SCAN": {"vacuum_step_hafnia_less_silica_eV": -0.905, "slab_gap_eV": 4.391, "highest_filled_state_shares": {"O": 0.95, "Si": 0.0, "Hf": 0.05, "Ge": 0.0, "La": 0.0}, "lowest_empty_state_shares": {"O": 0.39, "Si": 0.0, "Hf": 0.6, "Ge": 0.0, "La": 0.0}, "threshold_shift_V": -0.506, "largest_force_left_eV_per_angstrom": 0.12, "dopants": {"Ge": {"effective_coordination_number": 4.38, "oxygen_bond_angstrom": 1.783, "share_of_its_oxygens_on_Si": 0.56, "share_of_its_oxygens_on_Hf": 0.44}, "La": {"effective_coordination_number": 5.49, "oxygen_bond_angstrom": 2.463, "share_of_its_oxygens_on_Si": 0.36, "share_of_its_oxygens_on_Hf": 0.57}}, "Si_O_Si_bridges": 43, "oxygens_on_one_Si": 10, "O_O_bonds": 0}, "structure_from_the_learned_potentials": {"cell_angstrom": [10.5, 10.5, 28.0], "elements": "O Si O Si O O Si Si O Si O Si O O O O Si O O O O Si Si O O O Si O O O O O Si O O O O Si O O O O Si O O Si Si Si O O O Si O O Si O O O O O O Si Si O O O O O Si Si Si Si O Hf O O Hf O O O Hf Hf O O O Hf O Hf O Hf O O Hf O O O O Hf O O O O O Hf Hf O O Hf Hf O O Hf Hf O Hf O O Hf O O O O O O O O Hf O Hf O Hf O O O O O O Hf O O O Hf Hf Hf O O O Ge O La La O O O Ge", "tags": "00111000011111000101011110011001010101110110101111110011011000000000001111222222211212111121222212111111212122222222212111122221112212121111211111111111111", "positions_angstrom": [[10.264, 2.8, 5.38], [2.263, 7.018, 6.924], [4.666, 5.314, 12.878], [7.165, 0.081, 12.174], [3.892, 6.751, 10.864], [3.798, 2.827, 8.169], [10.419, 5.594, 7.42], [8.931, 3.667, 5.889], [3.517, 6.931, 5.921], [4.953, 6.729, 12.105], [4.376, 1.077, 10.033], [3.609, 2.48, 9.775], [7.936, 4.227, 11.55], [2.06, 2.359, 10.342], [2.628, 7.058, 8.505], [5.298, 7.05, 7.745], [6.586, 6.3, 8.338], [8.459, 9.844, 12.706], [7.691, 7.498, 8.402], [8.831, 6.47, 10.523], [1.378, 5.684, 6.741], [0.972, 1.759, 11.409], [5.474, 8.901, 14.136], [8.822, 2.455, 9.699], [0.493, 0.317, 10.851], [4.754, 1.205, 6.228], [3.985, 2.627, 6.565], [6.427, 10.085, 10.805], [4.285, 3.584, 10.781], [5.816, 10.239, 8.199], [1.142, 0.468, 6.01], [6.728, 8.016, 14.611], [9.658, 3.0, 8.45], [4.494, 9.224, 15.37], [2.437, 2.69, 6.017], [2.72, 10.498, 16.989], [10.167, 6.987, 8.196], [7.495, 5.684, 10.991], [4.207, 8.991, 9.794], [5.974, 10.372, 13.404], [7.506, 3.908, 5.103], [1.738, 8.463, 10.486], [5.226, 10.231, 9.726], [3.308, 9.922, 7.32], [10.149, 2.683, 11.776], [5.055, 7.336, 6.158], [0.623, 9.513, 9.91], [9.072, 7.484, 9.274], [6.477, 5.523, 9.736], [7.614, 1.657, 11.939], [9.63, 8.871, 9.856], [4.327, 3.757, 12.406], [1.452, 8.335, 6.416], [1.031, 9.946, 8.417], [3.115, 7.806, 9.884], [5.33, 2.761, 13.144], [5.306, 8.948, 5.934], [2.867, 3.654, 13.097], [6.585, 6.638, 11.935], [5.923, 6.235, 5.292], [10.247, 4.506, 8.602], [1.723, 9.815, 6.995], [6.281, 4.722, 5.864], [6.855, 5.044, 7.353], [4.933, 3.802, 5.936], [8.547, 2.899, 7.272], [9.44, 5.187, 6.199], [0.447, 2.175, 7.865], [0.943, 2.064, 6.296], [4.836, 10.209, 6.893], [2.416, 0.282, 15.431], [8.595, 2.761, 11.274], [1.167, 1.38, 15.394], [10.032, 9.171, 17.921], [0.673, 6.386, 22.834], [0.668, 8.827, 22.896], [9.422, 2.439, 22.473], [2.419, 6.435, 20.875], [4.168, 6.384, 22.832], [2.42, 1.187, 20.891], [2.419, 7.681, 22.464], [1.237, 3.888, 17.427], [7.808, 2.395, 17.891], [9.419, 9.16, 21.082], [8.089, 5.447, 15.531], [5.922, 2.439, 22.473], [7.695, 1.29, 15.142], [7.568, 0.424, 17.061], [2.45, 6.823, 14.696], [2.313, 6.709, 18.843], [5.916, 6.439, 20.875], [9.781, 0.722, 17.141], [0.672, 5.022, 21.357], [2.42, 3.905, 21.076], [7.67, 8.827, 22.897], [0.67, 3.584, 22.892], [0.463, 7.635, 19.01], [9.42, 7.683, 22.466], [6.26, 8.581, 18.003], [4.02, 10.497, 19.201], [8.938, 7.348, 17.446], [3.524, 1.353, 14.763], [2.897, 2.784, 17.767], [9.554, 6.017, 18.763], [4.17, 10.274, 21.373], [5.629, 0.695, 16.698], [9.422, 6.435, 20.878], [9.447, 1.677, 18.865], [7.671, 10.275, 21.376], [5.921, 3.91, 21.078], [7.671, 1.142, 22.85], [2.42, 2.437, 22.474], [0.67, 10.274, 21.374], [9.424, 3.905, 21.074], [7.673, 5.021, 21.355], [0.673, 1.14, 22.85], [4.168, 8.826, 22.894], [8.403, 7.386, 15.436], [4.171, 1.14, 22.849], [1.815, 3.836, 15.401], [4.099, 5.545, 19.31], [9.634, 4.416, 17.483], [0.653, 10.433, 19.216], [5.921, 9.164, 21.086], [7.674, 3.584, 22.888], [5.92, 1.191, 20.891], [5.919, 7.682, 22.464], [1.473, 1.476, 12.918], [5.741, 1.767, 14.85], [8.566, 9.377, 16.169], [4.17, 5.021, 21.357], [2.419, 9.16, 21.083], [7.568, 5.404, 19.048], [9.421, 1.186, 20.892], [1.823, 9.613, 14.447], [7.668, 6.387, 22.828], [5.813, 5.707, 17.071], [2.379, 1.167, 18.745], [0.858, 5.116, 19.258], [8.267, 10.35, 18.966], [4.169, 3.582, 22.89], [7.363, 4.334, 16.969], [4.612, 9.549, 17.469], [5.67, 6.727, 18.727], [2.209, 5.633, 17.186], [0.715, 2.505, 18.888], [4.686, 8.048, 12.989], [2.105, 2.531, 14.244], [10.108, 7.854, 14.414], [3.847, 5.285, 15.523], [9.73, 0.114, 14.422], [0.899, 8.577, 16.64], [3.837, 7.777, 18.116], [5.906, 3.438, 15.838], [1.276, 7.992, 15.032]]}, "structure_after_r2SCAN": {"cell_angstrom": [10.5, 10.5, 28.0], "elements": "O Si O Si O O Si Si O Si O Si O O O O Si O O O O Si Si O O O Si O O O O O Si O O O O Si O O O O Si O O Si Si Si O O O Si O O Si O O O O O O Si Si O O O O O Si Si Si Si O Hf O O Hf O O O Hf Hf O O O Hf O Hf O Hf O O Hf O O O O Hf O O O O O Hf Hf O O Hf Hf O O Hf Hf O Hf O O Hf O O O O O O O O Hf O Hf O Hf O O O O O O Hf O O O Hf Hf Hf O O O Ge O La La O O O Ge", "tags": "00111000011111000101011110011001010101110110101111110011011000000000001111222222211212111121222212111111212122222222212111122221112212121111211111111111111", "positions_angstrom": [[10.264, 2.8, 5.38], [2.263, 7.018, 6.924], [4.811, 5.268, 12.809], [7.225, 0.036, 12.138], [3.901, 6.712, 10.842], [3.798, 2.827, 8.169], [10.419, 5.594, 7.42], [8.931, 3.667, 5.889], [3.517, 6.931, 5.921], [5.004, 6.701, 12.05], [4.347, 1.043, 10.02], [3.615, 2.463, 9.763], [7.964, 4.213, 11.553], [2.054, 2.382, 10.283], [2.628, 7.058, 8.505], [5.298, 7.05, 7.745], [6.586, 6.3, 8.338], [8.514, 9.777, 12.64], [7.691, 7.498, 8.402], [8.872, 6.443, 10.498], [1.378, 5.684, 6.741], [1.003, 1.766, 11.366], [5.542, 8.839, 14.076], [8.835, 2.453, 9.7], [0.51, 0.321, 10.836], [4.754, 1.205, 6.228], [3.985, 2.627, 6.565], [6.45, 10.087, 10.774], [4.306, 3.539, 10.779], [5.816, 10.239, 8.199], [1.142, 0.468, 6.01], [6.787, 7.946, 14.553], [9.658, 3.0, 8.45], [4.545, 9.175, 15.294], [2.437, 2.69, 6.017], [2.795, 10.396, 16.901], [10.167, 6.987, 8.196], [7.536, 5.669, 10.974], [4.234, 8.958, 9.793], [6.043, 10.31, 13.364], [7.506, 3.908, 5.103], [1.75, 8.46, 10.486], [5.228, 10.218, 9.723], [3.308, 9.922, 7.32], [10.189, 2.683, 11.764], [5.055, 7.336, 6.158], [0.631, 9.507, 9.91], [9.077, 7.485, 9.27], [6.513, 5.495, 9.724], [7.69, 1.614, 11.938], [9.636, 8.871, 9.851], [4.456, 3.703, 12.392], [1.452, 8.335, 6.416], [1.031, 9.946, 8.417], [3.125, 7.791, 9.888], [5.471, 2.688, 13.073], [5.306, 8.948, 5.934], [3.07, 3.652, 13.236], [6.636, 6.674, 11.868], [5.923, 6.235, 5.292], [10.247, 4.506, 8.602], [1.723, 9.815, 6.995], [6.281, 4.722, 5.864], [6.855, 5.044, 7.353], [4.933, 3.802, 5.936], [8.547, 2.899, 7.272], [9.44, 5.187, 6.199], [0.447, 2.175, 7.865], [0.943, 2.064, 6.296], [4.836, 10.209, 6.893], [2.525, 0.161, 15.331], [8.63, 2.748, 11.279], [1.258, 1.24, 15.3], [10.161, 9.064, 17.82], [0.798, 6.304, 22.737], [0.792, 8.745, 22.798], [9.547, 2.358, 22.376], [2.543, 6.353, 20.778], [4.293, 6.302, 22.735], [2.544, 1.105, 20.794], [2.543, 7.599, 22.367], [1.33, 3.797, 17.369], [7.885, 2.285, 17.799], [9.544, 9.078, 20.985], [8.2, 5.346, 15.448], [6.046, 2.357, 22.376], [7.771, 1.167, 15.102], [7.626, 0.27, 17.025], [2.545, 6.73, 14.586], [2.444, 6.61, 18.75], [6.041, 6.357, 20.778], [9.856, 0.619, 17.041], [0.796, 4.94, 21.26], [2.544, 3.823, 20.979], [7.795, 8.746, 22.8], [0.795, 3.502, 22.795], [0.584, 7.534, 18.9], [9.544, 7.601, 22.369], [6.381, 8.558, 17.878], [4.128, 10.417, 19.111], [9.052, 7.238, 17.348], [3.612, 1.285, 14.707], [2.981, 2.673, 17.631], [9.663, 5.926, 18.673], [4.294, 10.192, 21.276], [5.704, 0.622, 16.633], [9.547, 6.353, 20.781], [9.54, 1.584, 18.757], [7.796, 10.193, 21.279], [6.046, 3.828, 20.981], [7.796, 1.06, 22.753], [2.545, 2.355, 22.376], [0.794, 10.192, 21.277], [9.548, 3.823, 20.977], [7.798, 4.94, 21.258], [0.798, 1.058, 22.753], [4.293, 8.744, 22.797], [8.484, 7.289, 15.351], [4.296, 1.058, 22.752], [1.761, 3.748, 15.344], [4.231, 5.467, 19.208], [9.718, 4.301, 17.431], [0.77, 10.337, 19.108], [6.046, 9.082, 20.989], [7.798, 3.502, 22.791], [6.045, 1.109, 20.794], [6.044, 7.6, 22.367], [1.603, 1.502, 12.829], [5.837, 1.685, 14.809], [8.659, 9.259, 16.104], [4.294, 4.939, 21.26], [2.544, 9.078, 20.986], [7.67, 5.333, 18.956], [9.545, 1.104, 20.795], [1.939, 9.515, 14.315], [7.793, 6.305, 22.731], [5.928, 5.648, 16.975], [2.477, 1.076, 18.649], [0.981, 5.028, 19.163], [8.383, 10.262, 18.907], [4.294, 3.501, 22.792], [7.46, 4.245, 16.892], [4.686, 9.473, 17.387], [5.787, 6.66, 18.63], [2.347, 5.524, 17.103], [0.814, 2.405, 18.812], [4.729, 8.016, 12.931], [2.182, 2.458, 14.226], [10.184, 7.743, 14.315], [3.92, 5.162, 15.43], [9.788, 0.035, 14.391], [0.991, 8.491, 16.502], [3.955, 7.696, 18.035], [6.003, 3.365, 15.764], [1.365, 7.901, 14.889]]}, "run_times": ["melt and quench of 2 cells with the learned potential PET-MAD, 64 runs (155 atoms): 2,180 to 5,433 s each on 4 vCPUs (AMD EPYC, Intel Xeon).", "r²SCAN relaxation, 128 runs (155 atoms): 104 to 811 s each on 16 vCPUs (AMD EPYC, Intel Xeon).", "HSE06 single point, 4 runs (155 atoms): 494 to 588 s each on 16 vCPUs (AMD EPYC)."]}